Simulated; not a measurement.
{"molecule": "SiH(NHtBu)", "what": "The cross section and rate for the ionisation of (tert-butylamido)hydridosilicon by electrons, with its polarisability, in the gas", "formula": "C4H11NSi", "ligands": {"NHtBu": "tert-butylamido"}, "about": "Each species is calculated as one molecule in vacuum, in its lowest form found. Molecules are chosen to fill series, and some have never been made.", "series": ["The ions of MH(NHtBu), in the gas", "The ions of SiHX, in the gas", "The ions of SiHₙ(NHtBu), in the gas", "The ions of SiH₂₋ₙ(NHtBu)ₙ, in the gas", "The ions of SiH(NHtBu)ₙ, in the gas"], "method": {"structure": "The lowest form found of the neutral, a singlet, from starts that the learned potential OrbMol-v2 proposed. It was relaxed in ωB97X-D3(BJ), in PySCF.", "cross_section": "The binary-encounter-Bethe (BEB) model of Kim and Rudd (Phys. Rev. A 50, 3954), a formula with no fitted constant, on the binding and kinetic energies of Hartree–Fock orbitals from PySCF 2.15.1. Those are in def2-TZVP. The level with the largest share (96%) of the orbital that ωB97X-D3(BJ)'s ion lacks is moved to ωB97M-V's vertical ionisation energy, as is any that lies above that, and the others keep Hartree–Fock's energies, which are often too deep. The rates depend strongly on those levels, so they're rougher than the peak. It's the total over all the ions that a collision gives, but leaves out excitation followed by autoionisation. Orbitals of like energies are listed together. Atoms beyond Ne have that basis uncontracted, and SBKJC core potentials, after Huo and Kim (Chem. Phys. Lett. 319, 576). Ionisation from those cores is left out.", "on_G₀W₀'s_levels": "The same sum, on ωB97X-D3(BJ)'s orbitals in that basis, with their binding energies from PySCF's G₀W₀ (density-fitted, by analytic continuation), and with no level moved. Each estimates a band of the photoelectron spectrum, without spin–orbit coupling, though beyond about 20 eV a real band often breaks up into satellites. Levels that DFT puts deeper than 40 eV only keep DFT's energies, and are marked so. A level's make-up is Löwdin's, in the free atoms' orbitals.", "dipole_and_polarisability": "ωB97M-V without its VV10 term, in PySCF, with all electrons in x2c-TZVPPall and diffuse functions. The polarisability is the electronic part alone, from the dipole in small static fields."}, "checks_against_measurements": ["On 13 measured peak cross sections of main-group molecules (etchants, CO2 and halides of Si, Ga, Ge and Sn), BEB on Hartree–Fock's levels is off by a mean of 1.54 Å² (20.6%), and it misses the limits that were set beforehand (20% in values, 50% in their differences, and 85% of those with the right sign). Its mean signed error is -9.8%, and its largest is 3.71 Å². Its differences between related molecules are 38% off, and 10 of the 11 that are clearly not zero have the right sign. On those 13, BEB on G₀W₀'s levels is off by 22.7%, and misses the limits too. On 7 more (alcohols, oxides of nitrogen and C2H2), which are too few to judge, the two are off by 12.5% and 20.6%, or 16.1% and 19.5% with a rough value for SiMe4.", "The rates, and the cross sections away from the peak, aren't checked.", "On 240 measured photoelectron bands up to 20 eV, of 50 small closed-shell molecules with no metal (matched in order), G₀W₀ is off by a mean of 0.24 eV (1.6%) and at most 1.0 eV, which passes the limit of 3% that was set beforehand. On 58 measured first bands of closed shells, many with heavy atoms, G₀W₀ is off by a mean of 0.15 eV (1.3%) and at most 0.5 eV, which passes the limit of 3% that was set beforehand. Radicals' aren't checked.", "On 16 measured polarisabilities (of hydrides, halides, three metallocenes and OsO4), ωB97M-V is off by a mean of 0.31 Å³ (3.6%), which passes the limit of 6% that was set beforehand, as do its trends. It had no case like this one, so this counts as unchecked."], "vertical_ionisation_energy_eV": {"ωB97M-V": 8.37, "PBE0-D3(BJ)": 8.19, "r²SCAN-D4": 8.07, "B2GP-PLYP-D3(BJ)": 8.24, "CCSD(T)": 8.38}, "Hartree–Fock_orbitals_[binding_eV,kinetic_eV,electrons]": [[8.5, 14.1, 2, "moved to the ionisation energy"], [10.7, 38.7, 2], [12.6, 33.1, 2], [13.2, 32.6, 4], [14.1, 28.4, 2], [14.5, 30.1, 2], [15.0, 25.7, 4], [16.1, 25.4, 2], [16.7, 26.8, 2], [17.6, 28.5, 2], [18.8, 29.1, 2], [21.0, 35.7, 2], [25.6, 34.6, 4], [28.3, 40.3, 2], [32.6, 44.0, 2], [305.7, 435.9, 8], [423.2, 601.9, 2]], "BEB_cross_section_Å²": {"10 eV": 0.519, "12 eV": 1.24, "15 eV": 2.73, "20 eV": 6.34, "30 eV": 11.6, "50 eV": 15.7, "70 eV": 16.5, "100 eV": 15.8, "200 eV": 12.4, "500 eV": 7.15, "1000 eV": 4.31}, "its_peak": {"eV": 70, "Å²": 16.5}, "BEB_rate_coefficient_for_Maxwellian_electrons_m³_per_s": {"kT = 2 eV": {"value": 6.6e-16, "with_the_methods'_highest_and_lowest_ionisation_energies": [6.6e-16, 7.9e-16]}, "kT = 3 eV": {"value": 4.3e-15, "with_the_methods'_highest_and_lowest_ionisation_energies": [4.3e-15, 4.8e-15]}, "kT = 5 eV": {"value": 2.5e-14, "with_the_methods'_highest_and_lowest_ionisation_energies": [2.4e-14, 2.6e-14]}, "kT = 10 eV": {"value": 1.2e-13, "with_the_methods'_highest_and_lowest_ionisation_energies": [1.2e-13, 1.2e-13]}}, "on_G₀W₀'s_levels": {"G₀W₀_levels_[binding_eV,kinetic_eV,electrons,make-up]": [[8.6, 15.0, 2, "51% Si 3p, 28% Si 3s"], [9.9, 39.0, 2, "64% N 2p"], [11.8, 33.9, 2, "43% C 2p, 26% H 1s"], [12.4, 33.3, 4, "55% C 2p, 28% H 1s"], [13.5, 30.2, 4, "53% C 2p, 39% H 1s"], [14.2, 26.5, 4, "49% C 2p, 36% H 1s"], [15.1, 25.8, 2, "57% C 2p, 29% H 1s"], [15.5, 27.4, 2, "65% C 2p, 24% H 1s"], [16.3, 29.1, 2, "55% C 2p, 22% H 1s"], [17.1, 29.0, 2, "47% N 2p"], [18.9, 36.1, 2, "24% N 2p, 24% H 1s"], [22.6, 35.4, 4, "47% C 2s, 32% H 1s"], [24.5, 41.4, 2, "37% C 2s, 20% H 1s"], [27.8, 44.4, 2, "38% N 2s, 30% C 2s"], [279.8, 435.5, 8, "99% C 1s", "DFT's"], [392.1, 601.3, 2, "100% N 1s", "DFT's"]], "BEB_cross_section_Å²": {"10 eV": 0.436, "12 eV": 1.26, "15 eV": 3.22, "20 eV": 7.4, "30 eV": 13.2, "50 eV": 17.5, "70 eV": 18.2, "100 eV": 17.4, "200 eV": 13.5, "500 eV": 7.76, "1000 eV": 4.66}, "its_peak": {"eV": 68, "Å²": 18.2}, "BEB_rate_coefficient_for_Maxwellian_electrons_m³_per_s": {"kT = 2 eV": 6.9e-16, "kT = 3 eV": 4.8e-15, "kT = 5 eV": 2.8e-14, "kT = 10 eV": 1.4e-13}, "agreement": "Its first level, at 8.56 eV, is 2% above ωB97M-V's vertical ionisation energy. Its peak is 11% above that on Hartree–Fock's levels, and its rate at kT = 3 eV is 10% above theirs."}, "in_ωB97M-V": {"dipole_moment_D": 2.26, "mean_polarisability_Å³": 13.8}, "atoms_in_ωB97X-D3(BJ)_Å": "Si 0.000 0.000 0.000; H -0.140 -1.379 0.649; C 2.042 -0.370 -3.280; C 2.137 0.304 -1.903; C 1.601 1.733 -1.986; C 3.597 0.320 -1.428; N 1.340 -0.479 -0.943; H 2.651 0.167 -4.024; H 0.997 -0.387 -3.627; H 2.405 -1.410 -3.232; H 2.199 2.313 -2.705; H 0.551 1.748 -2.318; H 1.651 2.236 -1.008; H 3.674 0.801 -0.440; H 4.236 0.871 -2.137; H 3.992 -0.705 -1.342; H 1.680 -1.428 -0.871", "run_times": ["ωB97X-D3(BJ) relaxations of a neutral species, with its vibrations, and its single points in four functionals and with spin–orbit coupling, and its ions at that structure, its Hartree–Fock orbitals and its dipole in small fields, in PySCF (17 atoms): 471 s on 8 vCPUs (AMD EPYC).", "ωB97X-D3(BJ) single points of a neutral and its cation, with the neutral's Hartree–Fock orbitals and G0W0 levels, in PySCF (17 atoms): 102 s on 4 vCPUs (Intel Xeon)."]}